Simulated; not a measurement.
{"series": "Ions by the loss of H from MH(CF3), in the gas", "what_changes": "the central atom, M", "about": "These values are gathered from the members' own records, and the series may have further members that aren't given here. A pair of members is compared in the methods that have both. The methods disagree on it if two put it in opposite orders, each by more than any stated margin, and it's otherwise too close to tell if one is within that margin. Signs are counted likewise. A percentage is null where the mean size is within the margin. Agreement between methods doesn't show that they're right.", "quantities": [{"quantity": "the threshold at 0 K of dissociative attachment, with the electron on what is lost, in eV", "methods_and_checks": ["A threshold is the least energy that an electron has to bring for the parts at rest, with no barrier or resonance calculated, and a negative one means that the step gives out energy. Single points in PySCF, in a triple-zeta basis with diffuse functions (quadruple zeta for CCSD(T)), on ωB97X-D3(BJ) structures, with a shared spin–orbit shift and, unless the value is vertical, zero-point energy. A member may never have been made. Each ion has the lowest form that any start reached. Other isomers weren't searched for, and may lie lower. Thresholds of attachment aren't checked against measurements."], "members": [{"member": "e⁻ + ZnH(CF3) → Zn(CF3) + H⁻", "ωB97M-V": 2.62, "PBE0-D3(BJ)": 2.6, "r²SCAN-D4": 2.57, "B2GP-PLYP-D3(BJ)": 2.75, "CCSD(T)": 2.68}, {"member": "e⁻ + AlH(CF3) → Al(CF3) + H⁻", "ωB97M-V": 0.95, "PBE0-D3(BJ)": 1.34, "r²SCAN-D4": 1.45, "B2GP-PLYP-D3(BJ)": 1.33, "CCSD(T)": 1.1}, {"member": "e⁻ + SiH(CF3) → Si(CF3) + H⁻", "ωB97M-V": 2.54, "PBE0-D3(BJ)": 2.52, "r²SCAN-D4": 2.44, "B2GP-PLYP-D3(BJ)": 2.66, "CCSD(T)": 2.55}, {"member": "e⁻ + GeH(CF3) → Ge(CF3) + H⁻", "ωB97M-V": 2.15, "PBE0-D3(BJ)": 2.23, "r²SCAN-D4": 2.18, "B2GP-PLYP-D3(BJ)": 2.34, "CCSD(T)": 2.22}, {"member": "e⁻ + SnH(CF3) → Sn(CF3) + H⁻", "ωB97M-V": 1.83, "PBE0-D3(BJ)": 1.91, "r²SCAN-D4": 1.85, "B2GP-PLYP-D3(BJ)": 1.99, "CCSD(T)": 1.87}, {"member": "e⁻ + PH(CF3) → P(CF3) + H⁻", "ωB97M-V": 2.56, "PBE0-D3(BJ)": 2.62, "r²SCAN-D4": 2.57, "B2GP-PLYP-D3(BJ)": 2.7, "CCSD(T)": 2.53}, {"member": "e⁻ + AsH(CF3) → As(CF3) + H⁻", "ωB97M-V": 2.18, "PBE0-D3(BJ)": 2.29, "r²SCAN-D4": 2.26, "B2GP-PLYP-D3(BJ)": 2.35, "CCSD(T)": 2.19}, {"member": "e⁻ + SeH(CF3) → Se(CF3) + H⁻", "ωB97M-V": 2.49, "PBE0-D3(BJ)": 2.64, "r²SCAN-D4": 2.58, "B2GP-PLYP-D3(BJ)": 2.69, "CCSD(T)": 2.58}, {"member": "e⁻ + TeH(CF3) → Te(CF3) + H⁻", "ωB97M-V": 1.95, "PBE0-D3(BJ)": 2.1, "r²SCAN-D4": 2.03, "B2GP-PLYP-D3(BJ)": 2.14, "CCSD(T)": 2.02}], "agreement": {"margin": 0.05, "all methods": {"on_each_member's_sign": {"agree": 9, "disagree": 0}, "on_each_pair's_order": {"agree": 30, "disagree": 0, "too_close_to_tell": 6}}, "PBE0-D3(BJ) against ωB97M-V": {"on_each_member's_sign": {"agree": 9, "disagree": 0}, "on_each_pair's_order": {"agree": 30, "disagree": 0, "too_close_to_tell": 6}, "mean_difference": 0.109, "mean_absolute_difference_as_percent_of_the_mean_size": 5.5, "mean_absolute_difference_in_changes_between_members_as_percent_of_their_mean_size": 22.7}, "r²SCAN-D4 against ωB97M-V": {"on_each_member's_sign": {"agree": 9, "disagree": 0}, "on_each_pair's_order": {"agree": 30, "disagree": 0, "too_close_to_tell": 6}, "mean_difference": 0.0733, "mean_absolute_difference_as_percent_of_the_mean_size": 5.0, "mean_absolute_difference_in_changes_between_members_as_percent_of_their_mean_size": 29.1}, "B2GP-PLYP-D3(BJ) against ωB97M-V": {"on_each_member's_sign": {"agree": 9, "disagree": 0}, "on_each_pair's_order": {"agree": 31, "disagree": 0, "too_close_to_tell": 5}, "mean_difference": 0.187, "mean_absolute_difference_as_percent_of_the_mean_size": 8.7, "mean_absolute_difference_in_changes_between_members_as_percent_of_their_mean_size": 13.3}, "CCSD(T) against ωB97M-V": {"on_each_member's_sign": {"agree": 9, "disagree": 0}, "on_each_pair's_order": {"agree": 32, "disagree": 0, "too_close_to_tell": 4}, "mean_difference": 0.0522, "mean_absolute_difference_as_percent_of_the_mean_size": 2.8, "mean_absolute_difference_in_changes_between_members_as_percent_of_their_mean_size": 10.7}}}, {"quantity": "the threshold at 0 K of dissociative ionisation, in eV", "methods_and_checks": ["A threshold is the least energy that an electron has to bring for the parts at rest, with no barrier or resonance calculated, and a negative one means that the step gives out energy. Single points in PySCF, in a triple-zeta basis with diffuse functions (quadruple zeta for CCSD(T)), on ωB97X-D3(BJ) structures, with a shared spin–orbit shift and, unless the value is vertical, zero-point energy. A member may never have been made. Each ion has the lowest form that any start reached. Other isomers weren't searched for, and may lie lower. The check that follows covers only the members that are marked as within it. On 16 measured thresholds of dissociative ionisation (of halomethanes, three hydrides and three carbonyls), ωB97M-V is off by a mean of 0.25 eV (2.1%), which passes the limit of 3% that was set beforehand, as do its trends."], "members": [{"member": "e⁻ + ZnH(CF3) → Zn(CF3)⁺ + H + 2 e⁻", "ωB97M-V": 11.58, "PBE0-D3(BJ)": 11.35, "r²SCAN-D4": 11.49, "B2GP-PLYP-D3(BJ)": 11.48, "CCSD(T)": 11.62}, {"member": "e⁻ + AlH(CF3) → Al(CF3)⁺ + H + 2 e⁻", "ωB97M-V": 10.33, "PBE0-D3(BJ)": 10.4, "r²SCAN-D4": 10.53, "B2GP-PLYP-D3(BJ)": 10.47, "CCSD(T)": 10.63}, {"member": "e⁻ + SiH(CF3) → Si(CF3)⁺ (rearranged) + H + 2 e⁻", "note": "Si(CF3)⁺ has 1 stretched or broken C–F bond (2.72 Å) and 1 new Si–F contact at a bonding distance (1.57 Å). So this value isn't comparable with an intact ion's.", "ωB97M-V": 9.68, "PBE0-D3(BJ)": 9.88, "r²SCAN-D4": 9.88, "B2GP-PLYP-D3(BJ)": 9.72, "CCSD(T)": 9.85}, {"member": "e⁻ + GeH(CF3) → Ge(CF3)⁺ (rearranged) + H + 2 e⁻", "note": "Ge(CF3)⁺ has 1 stretched or broken F–C bond (2.81 Å) and 1 new Ge–F contact at a bonding distance (1.71 Å). So this value isn't comparable with an intact ion's.", "ωB97M-V": 10.09, "PBE0-D3(BJ)": 10.22, "r²SCAN-D4": 10.21, "B2GP-PLYP-D3(BJ)": 10.08, "CCSD(T)": 10.23}, {"member": "e⁻ + SnH(CF3) → Sn(CF3)⁺ + H + 2 e⁻", "ωB97M-V": 10.28, "PBE0-D3(BJ)": 10.2, "r²SCAN-D4": 10.33, "B2GP-PLYP-D3(BJ)": 10.19, "CCSD(T)": 10.32}, {"member": "e⁻ + PH(CF3) → P(CF3)⁺ (rearranged) + H + 2 e⁻", "note": "P(CF3)⁺ has 1 stretched or broken C–F bond (2.51 Å) and 1 new P–F contact at a bonding distance (1.55 Å). So this value isn't comparable with an intact ion's.", "ωB97M-V": 11.29, "PBE0-D3(BJ)": 11.39, "r²SCAN-D4": 11.35, "B2GP-PLYP-D3(BJ)": 11.38, "CCSD(T)": 11.56}, {"member": "e⁻ + AsH(CF3) → As(CF3)⁺ (rearranged) + H + 2 e⁻", "note": "As(CF3)⁺ has 1 stretched or broken C–F bond (2.64 Å) and 1 new As–F contact at a bonding distance (1.70 Å). So this value isn't comparable with an intact ion's.", "ωB97M-V": 11.5, "PBE0-D3(BJ)": 11.5, "r²SCAN-D4": 11.45, "B2GP-PLYP-D3(BJ)": 11.47, "CCSD(T)": 11.63}, {"member": "e⁻ + SeH(CF3) → Se(CF3)⁺ + H + 2 e⁻", "ωB97M-V": 13.22, "PBE0-D3(BJ)": 13.1, "r²SCAN-D4": 13.14, "B2GP-PLYP-D3(BJ)": 13.13, "CCSD(T)": 13.25}, {"member": "e⁻ + TeH(CF3) → Te(CF3)⁺ + H + 2 e⁻", "ωB97M-V": 11.99, "PBE0-D3(BJ)": 11.86, "r²SCAN-D4": 11.86, "B2GP-PLYP-D3(BJ)": 11.85, "CCSD(T)": 11.96}], "agreement": {"margin": 0.05, "all methods": {"on_each_member's_sign": {"agree": 9, "disagree": 0}, "on_each_pair's_order": {"agree": 32, "disagree": 1, "too_close_to_tell": 3}}, "PBE0-D3(BJ) against ωB97M-V": {"on_each_member's_sign": {"agree": 9, "disagree": 0}, "on_each_pair's_order": {"agree": 32, "disagree": 1, "too_close_to_tell": 3}, "mean_difference": -0.00667, "mean_absolute_difference_as_percent_of_the_mean_size": 1.1, "mean_absolute_difference_in_changes_between_members_as_percent_of_their_mean_size": 13.1}, "r²SCAN-D4 against ωB97M-V": {"on_each_member's_sign": {"agree": 9, "disagree": 0}, "on_each_pair's_order": {"agree": 34, "disagree": 0, "too_close_to_tell": 2}, "mean_difference": 0.0311, "mean_absolute_difference_as_percent_of_the_mean_size": 1.0, "mean_absolute_difference_in_changes_between_members_as_percent_of_their_mean_size": 11.4}, "B2GP-PLYP-D3(BJ) against ωB97M-V": {"on_each_member's_sign": {"agree": 9, "disagree": 0}, "on_each_pair's_order": {"agree": 34, "disagree": 0, "too_close_to_tell": 2}, "mean_difference": -0.0211, "mean_absolute_difference_as_percent_of_the_mean_size": 0.7, "mean_absolute_difference_in_changes_between_members_as_percent_of_their_mean_size": 8.6}, "CCSD(T) against ωB97M-V": {"on_each_member's_sign": {"agree": 9, "disagree": 0}, "on_each_pair's_order": {"agree": 34, "disagree": 0, "too_close_to_tell": 2}, "mean_difference": 0.121, "mean_absolute_difference_as_percent_of_the_mean_size": 1.2, "mean_absolute_difference_in_changes_between_members_as_percent_of_their_mean_size": 10.2}}}, {"quantity": "the threshold at 0 K of dissociative attachment, with the electron on what remains, in eV", "methods_and_checks": ["A threshold is the least energy that an electron has to bring for the parts at rest, with no barrier or resonance calculated, and a negative one means that the step gives out energy. Single points in PySCF, in a triple-zeta basis with diffuse functions (quadruple zeta for CCSD(T)), on ωB97X-D3(BJ) structures, with a shared spin–orbit shift and, unless the value is vertical, zero-point energy. A member may never have been made. Each ion has the lowest form that any start reached. Other isomers weren't searched for, and may lie lower. Thresholds of attachment aren't checked against measurements."], "members": [{"member": "e⁻ + ZnH(CF3) → Zn(CF3)⁻ + H", "ωB97M-V": 1.59, "PBE0-D3(BJ)": 1.55, "r²SCAN-D4": 1.63, "B2GP-PLYP-D3(BJ)": 1.52, "CCSD(T)": 1.58}, {"member": "e⁻ + AlH(CF3) → Al(CF3)⁻ + H", "ωB97M-V": 1.2, "PBE0-D3(BJ)": 1.15, "r²SCAN-D4": 1.25, "B2GP-PLYP-D3(BJ)": 1.22, "CCSD(T)": 1.15}, {"member": "e⁻ + SiH(CF3) → Si(CF3)⁻ + H", "ωB97M-V": 1.54, "PBE0-D3(BJ)": 1.15, "r²SCAN-D4": 1.07, "B2GP-PLYP-D3(BJ)": 1.35, "CCSD(T)": 1.38}, {"member": "e⁻ + GeH(CF3) → Ge(CF3)⁻ + H", "ωB97M-V": 1.22, "PBE0-D3(BJ)": 1.03, "r²SCAN-D4": 0.94, "B2GP-PLYP-D3(BJ)": 1.12, "CCSD(T)": 1.15}, {"member": "e⁻ + SnH(CF3) → Sn(CF3)⁻ + H", "ωB97M-V": 0.96, "PBE0-D3(BJ)": 0.79, "r²SCAN-D4": 0.72, "B2GP-PLYP-D3(BJ)": 0.86, "CCSD(T)": 0.87}, {"member": "e⁻ + PH(CF3) → P(CF3)⁻ + H", "ωB97M-V": 1.44, "PBE0-D3(BJ)": 1.44, "r²SCAN-D4": 1.45, "B2GP-PLYP-D3(BJ)": 1.44, "CCSD(T)": 1.44}, {"member": "e⁻ + AsH(CF3) → As(CF3)⁻ + H", "ωB97M-V": 1.17, "PBE0-D3(BJ)": 1.19, "r²SCAN-D4": 1.21, "B2GP-PLYP-D3(BJ)": 1.16, "CCSD(T)": 1.17}, {"member": "e⁻ + SeH(CF3) → Se(CF3)⁻ + H", "ωB97M-V": 0.35, "PBE0-D3(BJ)": 0.37, "r²SCAN-D4": 0.37, "B2GP-PLYP-D3(BJ)": 0.3, "CCSD(T)": 0.34}, {"member": "e⁻ + TeH(CF3) → Te(CF3)⁻ + H", "ωB97M-V": 0.11, "PBE0-D3(BJ)": 0.13, "r²SCAN-D4": 0.15, "B2GP-PLYP-D3(BJ)": 0.08, "CCSD(T)": 0.1}], "agreement": {"margin": 0.05, "all methods": {"on_each_member's_sign": {"agree": 9, "disagree": 0}, "on_each_pair's_order": {"agree": 29, "disagree": 3, "too_close_to_tell": 4}}, "PBE0-D3(BJ) against ωB97M-V": {"on_each_member's_sign": {"agree": 9, "disagree": 0}, "on_each_pair's_order": {"agree": 29, "disagree": 1, "too_close_to_tell": 6}, "mean_difference": -0.0867, "mean_absolute_difference_as_percent_of_the_mean_size": 9.4, "mean_absolute_difference_in_changes_between_members_as_percent_of_their_mean_size": 25.7}, "r²SCAN-D4 against ωB97M-V": {"on_each_member's_sign": {"agree": 9, "disagree": 0}, "on_each_pair's_order": {"agree": 29, "disagree": 3, "too_close_to_tell": 4}, "mean_difference": -0.0878, "mean_absolute_difference_as_percent_of_the_mean_size": 12.4, "mean_absolute_difference_in_changes_between_members_as_percent_of_their_mean_size": 34.6}, "B2GP-PLYP-D3(BJ) against ωB97M-V": {"on_each_member's_sign": {"agree": 9, "disagree": 0}, "on_each_pair's_order": {"agree": 31, "disagree": 1, "too_close_to_tell": 4}, "mean_difference": -0.0589, "mean_absolute_difference_as_percent_of_the_mean_size": 5.9, "mean_absolute_difference_in_changes_between_members_as_percent_of_their_mean_size": 13.0}, "CCSD(T) against ωB97M-V": {"on_each_member's_sign": {"agree": 9, "disagree": 0}, "on_each_pair's_order": {"agree": 31, "disagree": 1, "too_close_to_tell": 4}, "mean_difference": -0.0444, "mean_absolute_difference_as_percent_of_the_mean_size": 4.2, "mean_absolute_difference_in_changes_between_members_as_percent_of_their_mean_size": 10.2}}}]}